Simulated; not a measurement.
{"formula": "C15H10KNO5", "space_group": "P2_1", "property": "band gap under pressure", "method": {"name": "r²SCAN+rVV10, from cells of slightly less and more volume with the shape and atoms relaxed, at 0 K", "program": "dft", "known_error": "In our tests of r²SCAN on nine mostly stiff crystals without moments, the gap's dE/d ln V was on average 1.0 eV from the measured one and its dE/dP 7 meV per GPa, though a soft crystal's error per GPa can be many times that."}, "notes": ["Its molecules, chains or layers are only weakly bound to one another, so the modulus, and any slope per GPa, is rough.", "The remaining notes are on the crystal's structure and ground state.", "The gap in r²SCAN+rVV10 is typically 20 to 30% too narrow, by our tests."], "caution": "Some of these results are doubtful; see the notes after them.", "values": {"gap_slope_with_pressure_meV_per_GPa": -28.5, "gap_slope_with_log_volume_eV": 0.64, "least_direct_gap_slope_with_log_volume_eV": 0.51, "hydrostatic_bulk_modulus_GPa": 22.5}, "structure": {"cell": {"a": 8.67, "b": 6.501, "c": 11.092, "beta": 99.76}, "sites": [["K", "2a", 0.0807, -0.006, 0.1136], ["C", "2a", 0.0626, 0.4872, 0.3282], ["C", "2a", 0.0664, 0.4833, 0.455], ["C", "2a", 0.2001, 0.484, 0.2814], ["C", "2a", 0.2078, 0.4695, 0.6672], ["C", "2a", 0.2072, 0.4781, 0.5349], ["C", "2a", 0.2588, 0.2749, 0.9089], ["C", "2a", 0.3373, 0.6584, 0.9416], ["C", "2a", 0.346, 0.4805, 0.3605], ["C", "2a", 0.349, 0.4788, 0.489], ["C", "2a", 0.3577, 0.4567, 0.8765], ["C", "2a", 0.3681, 0.9771, 0.4764], ["C", "2a", 0.3705, 0.9795, 0.6031], ["C", "2a", 0.4934, 0.4773, 0.5696], ["C", "2a", 0.4897, 0.4813, 0.3169], ["C", "2a", 0.4968, 0.4753, 0.7023], ["O", "2a", 0.0873, 0.4568, 0.7103], ["O", "2a", 0.1808, 0.3001, 0.9928], ["O", "2a", 0.1872, 0.7495, 0.9168], ["O", "2a", 0.2729, 0.1104, 0.8517], ["O", "2a", 0.3803, 0.9735, 0.2243], ["N", "2a", 0.3531, 0.4741, 0.7438], ["H", "2a", 0.0406, 0.9842, 0.5068], ["H", "2a", 0.0488, 0.995, 0.7329], ["H", "2a", 0.1984, 0.482, 0.1831], ["H", "2a", 0.2064, 0.8934, 0.8917], ["H", "2a", 0.2581, 0.9757, 0.4129], ["H", "2a", 0.2628, 0.9833, 0.6401], ["H", "2a", 0.3688, 0.6252, 0.0397], ["H", "2a", 0.4244, 0.7666, 0.9177], ["H", "2a", 0.4787, 0.4126, 0.9111], ["H", "2a", 0.4902, 0.487, 0.2193]], "relaxed_in": "r²SCAN+rVV10", "starting_structure": "a measured one from the Crystallography Open Database"}, "ground_state": {"method": "r²SCAN+rVV10", "program": "dft", "energy_above_hull_meV_per_atom": 175, "band_gap_eV": 2.19, "magnetic_order": "none"}, "notes_on_the_results": {"notes": ["With 2% less and more volume (steps of 0.02 in ln V), and the shape and atoms relaxed, the pressure changes by +0.49 and −0.41 GPa, which is a bulk modulus of 22.5 GPa. Each 1% of volume changes a by 0.22%, b by 0.48% and c by 0.27%, and the angles too.", "The r²SCAN+rVV10 gap changes by −15 meV when squeezed and by +11 meV when stretched, so dE/d ln V is 0.64 eV and dE/dP is −28.5 meV per GPa.", "The least direct gap changes by −12 meV when squeezed and by +9 meV when stretched, so its dE/d ln V is 0.51 eV and its dE/dP is −22.5 meV per GPa.", "A slope of under 1 eV in the volume is within the method's error, so even its sign is unsure."]}, "run_times": {"this_property": ["r²SCAN+rVV10 relaxation in a fixed cell, 9 runs (64 atoms, 60 k-points): from 32 s (1 step) to 2.9 min (12 steps) on 16 vCPUs, summing to 13 min.", "r²SCAN+rVV10 single point with band energies, 3 runs (64 atoms, 18 k-points, bands at 40 k-points): 28 to 33 s each on 16 vCPUs (AMD EPYC), summing to 91 s.", "Together these used 3.8 vCPU-hours."]}}